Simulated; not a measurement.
{"formula": "Cu3GaGe", "space_group": "Pmmn", "property": "orbital make-up of the electronic states", "method": {"name": "r²SCAN, with Löwdin's projections of the states", "program": "our DFT code", "known_error": "In our tests on 61 crystals, our DFT code and VASP agreed within 0.05 eV on a centre and 1 point on a share nine times in ten, but another choice of orbitals often changes a share by 10 to 60% of itself, and typically moves a centre by 0.1 eV, or by 0.3 for an early metal's d and 0.7 for a metal's p."}, "notes": ["Our DFT code projects the states on free atoms' orbitals, made orthogonal by Löwdin's method, and our own script averages over energy, so counts and shares are approximate.", "A shell's centre is the mean energy of the middle 80% of its filled states, over all its element's atoms, and its marks are the means around their 10% and 90% points. Its count includes its share of the bonds, so a formally empty shell has one too.", "Energies are from the Fermi level, and states are counted down to −12 eV, or −17 for Ga 4s, Ga 4p, Ge 4s and Ge 4p. A shell may have gaps between its marks, so its centre is a mean and needn't be a level. Weight in a distant band can pull a mark far out, and the centre too.", "Densities of states are of both spins, and are converged to about 5%, except beside narrow peaks and in dips. Those at the Fermi level are averaged over about 0.1 eV, so beside a steep edge they take in its tail.", "The rest of the states lies in shells that aren't named, such as most elements' outer s, or in no orbital, as between the atoms. Most metals' empty p shells aren't projected on, so their neighbours' counts and shares take in part of that weight."], "values": {"filled_shells": {"Cu 3d": {"electrons_per_atom": 9.7, "centre_eV": -3.83, "lower_mark_eV": -5.1, "upper_mark_eV": -2.7}, "Ga 4s": {"electrons_per_atom": 1.4, "centre_eV": -7.12, "lower_mark_eV": -10.1, "upper_mark_eV": -1.6}, "Ga 4p": {"electrons_per_atom": 2.6, "centre_eV": -4.25, "lower_mark_eV": -8.7, "upper_mark_eV": -0.9}, "Ge 4s": {"electrons_per_atom": 1.6, "centre_eV": -8.62, "lower_mark_eV": -11.2, "upper_mark_eV": -2.3}, "Ge 4p": {"electrons_per_atom": 3.0, "centre_eV": -3.7, "lower_mark_eV": -7.4, "upper_mark_eV": -0.9}}, "states_at_the_fermi_level_per_eV_per_atom": 0.26, "mean_states_per_eV_per_atom_in_ranges_from_the_fermi_level": {"−1.5 to 0 eV": 0.29, "−0.3 to 0 eV": 0.24, "0 to 0.3 eV": 0.29, "0 to 1.5 eV": 0.29}, "shares_at_the_fermi_level_percent": {"Ge 4p": 26, "Ga 4p": 25, "Cu 3d": 21, "Ga 4s": 8, "Ge 4s": 7, "the rest": 13}, "states_at_the_fermi_level_per_eV_per_atom_of_its_element": {"Cu 3d": 0.091, "Ga 4s": 0.11, "Ga 4p": 0.33, "Ge 4s": 0.097, "Ge 4p": 0.34}}, "structure": {"origin_choice": 2, "cell": {"a": 4.019, "b": 5.019, "c": 6.821}, "sites": [["Cu", "2a", 0.25, 0.25, 0.0842], ["Cu", "4e", 0.25, 0.5037, 0.7449], ["Ga", "2b", 0.25, 0.75, 0.1214], ["Ge", "2a", 0.25, 0.25, 0.4345]], "relaxed_in": "r²SCAN", "starting_structure": "a calculated one from the Alexandria database"}, "ground_state": {"method": "r²SCAN", "program": "our DFT code", "energy_above_hull_meV_per_atom": 89, "magnetic_order": "none"}, "notes_on_the_results": {"notes": ["Within 1.5 eV of the Fermi level the density of states, per eV and atom and averaged over about 0.1 eV, is highest (0.49) at the lower end of that range. Within 1.5 eV of the Fermi level it is lowest (0.22) at −0.30 eV."]}, "run_times": {"this_property": ["Our DFT code, r²SCAN single point with density of states (10 atoms, 315 k-points, 2,080-point k-mesh for the density of states): 51 s on 16 vCPUs (Intel Xeon)."]}}